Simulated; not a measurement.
{"formula": "Ca2RuInN", "space_group": "P4/mmm", "property": "band gap", "method": {"name": "HSE06, without phonons or spin–orbit coupling, but for the values that name the coupling", "program": "dft", "known_error": "In our tests HSE06 closed several narrow gaps, of up to 0.3 eV, and an optical one of 0.75 eV. A zero can also be false where the real crystal has a lower symmetry."}, "notes": ["The calculation keeps the crystal's symmetry, so it could miss a gap that needs orbitals or charges to order, or atoms to pair."], "values": {"band_gap_eV": 0.0, "band_gap_with_spin_orbit_eV": 0.0}, "structure": {"cell": {"a": 5.051, "c": 3.829}, "sites": [["Ca", "2e", 0, 0.5, 0.5], ["Ru", "1a", 0, 0, 0], ["In", "1c", 0.5, 0.5, 0], ["N", "1b", 0, 0, 0.5]], "relaxed_in": "r²SCAN", "starting_structure": "a calculated one from the Alexandria database"}, "ground_state": {"method": "r²SCAN", "program": "dft", "energy_above_hull_meV_per_atom": 83, "band_gap_eV": 0.0, "magnetic_order": "none"}, "notes_on_the_results": {"notes": ["When HSE06 is made self-consistent with spin–orbit coupling, there is still no gap."]}, "run_times": {"this_property": ["HSE06 single point with band energies (5 atoms, 224 k-points, bands at 6 k-points): 11 s on 16 vCPUs (AMD EPYC).", "HSE06 single point (5 atoms, 224 k-points): 10 s on 16 vCPUs (AMD EPYC).", "r²SCAN+SOC single point with band energies (5 atoms, 300 k-points, with a search for the band edges over many further k-points): 9 s on 16 vCPUs (AMD EPYC).", "HSE06+SOC single point with band energies (5 atoms, 224 k-points, bands at 2 k-points): 74 s on 16 vCPUs (AMD EPYC).", "Together these used 28 vCPU-minutes."]}}